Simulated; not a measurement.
{"formula": "La3Pt4", "space_group": "R-3", "property": "vacancy", "of": {"defect": "Pt vacancy", "site": ["Pt", "3b", 0, 0, 0.5], "charge": 0}, "method": {"name": "r²SCAN supercell, relaxed in a fixed cell", "program": "dft", "known_error": "In 25 pure metals the vacancy's energy was 0.3 eV from the measured one on average and up to 1.1 eV off; no alloy or metallic compound was checked, and of magnetic compounds only two oxides, whose O vacancies were 0.3 and 0.9 eV too high."}, "notes": ["It is in a supercell of 56 atoms that repeats every 11.2 Å.", "In the compound the chemical potential of Pt is at most its element's, and wherever it is lower, the vacancy costs less by as much.", "An element's sites are numbered in the order in which the structure lists them.", "The values leave out spin–orbit coupling."], "structure": {"cell": {"a": 13.935, "c": 5.828}, "sites": [["La", "18f", 0.0419, 0.2085, 0.2413], ["Pt", "3a", 0, 0, 0], ["Pt", "3b", 0, 0, 0.5], ["Pt", "18f", 0.0545, 0.4452, 0.3876]], "relaxed_in": "r²SCAN", "starting_structure": "a calculated one from the Materials Project"}, "values": {"formation_energy_with_its_atom_put_in_its_element_eV": 1.55, "the_same_with_no_atom_moved_eV": 1.69, "element_as": "fcc Pt (space group Fm-3m)", "change_of_net_moment_muB": 0.0}, "ground_state": {"method": "r²SCAN", "program": "dft", "energy_above_hull_meV_per_atom": 0, "magnetic_order": "none"}, "notes_on_the_results": {"notes": ["Of the sites that DFT relaxed, the cheapest is Pt2.", "Relaxing moves the nearest atoms: 2 Pt by 0.15 Å outwards; 6 La by 0.01 Å inwards.", "A learned potential (PET-OMat) gave DFT its first guesses, and found no other low minimum by pushing the atoms around this vacancy. Also relaxed: Pt1, 0.09 eV higher (its largest move is Pt's 0.16 Å); Pt3, 0.13 eV higher (its largest move is La's 0.20 Å)."]}, "run_times": {"this_property": ["The learned potential PET-OMat, relaxations of a supercell with a vacancy (55 atoms, 3 defect positions): 23 s on 16 vCPUs (AMD EPYC).", "r²SCAN relaxation in a fixed cell, 4 runs (3×3×3 k-mesh): from 45 s (55 atoms, 4 steps) to 3.4 min (55 atoms, 5 steps) on 16 vCPUs (Intel Xeon), summing to 6.0 min.", "r²SCAN single point, 13 runs: from 30 s (55 atoms, 3×3×3 k-mesh) to 17 min (55 atoms, 162 k-points) on 16 vCPUs, summing to 38 min.", "r²SCAN single point (14 atoms, 108 k-points): 39 s on 4 vCPUs (Intel Xeon).", "Together these used 12 vCPU-hours.", "Its runs, timed or not, include those on the perfect crystal, but not any shared ones behind its element's energy."]}}